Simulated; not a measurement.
{"formula": "EuMnO3", "space_group": "Pnma", "property": "the elastic constants, and the bulk, shear and Young's moduli", "method": {"name": "small strains, starting from the crystal as relaxed in optB86b-vdW", "program": "VASP 6.6.1", "run_in": "optB86b-vdW", "as_run": ["VASP strained the relaxed crystal, in optB86b-vdW."], "in_general": "The cell is strained slightly along each independent direction, its atoms are relaxed, and the elastic constants are read from the stresses, in the ground state's own method and magnetic order. The moduli are Hill's means for a dense polycrystal at 0 K. They say how a perfect crystal gives at first, and nothing of when it yields or breaks. Our DFT code, VASP or ABINIT gives the forces and stresses, and our own scripts fit the constants to them. Outside our DFT code they also relax the atoms, and they correct VASP's stress for its cutoff.", "caveats": ["The ground state's runs didn't search the filling of the open d or f shell, so a state of lower energy, perhaps with a gap, may have been missed."]}, "notes": ["VASP strained the relaxed crystal, in optB86b-vdW."], "values": {"bulk_modulus_in_GPa": null, "shear_modulus_in_GPa": null, "Young's_modulus_in_GPa": null}, "structure": {"cell": {"a": 5.394, "b": 7.619, "c": 5.388}, "sites": [["Eu", "4c", 0.0325, 0.25, 0.4942], ["Mn", "4a", 0, 0, 0], ["O", "4c", 0.4922, 0.25, 0.5632], ["O", "8d", 0.2174, 0.5334, 0.7175]], "relaxed_in": "optB86b-vdW", "starting_structure": "a measured one from the Crystallography Open Database"}, "notes_on_the_results": {"notes": ["Stiffness: no result. A strained cell's calculation didn't finish."]}, "run_times": {"this_calculation": ["The learned potential PET-OMat, finite-difference Hessian to precondition DFT's relaxation (20 atoms): 12 s on 4 vCPUs (Intel Xeon).", "VASP, optB86b-vdW relaxation in a fixed cell for the elastic constants, unfinished (20 atoms, 968 k-points, spin-polarised): 5.0 h on 32 vCPUs (AMD EPYC).", "Together these used 160 vCPU-hours."]}}